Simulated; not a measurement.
{"formula": "Pd3Au2", "space_group": "P2_1/m", "property": "Bader charges", "method": {"name": "r²SCAN, with Bader's analysis of the density", "program": "our DFT code", "known_error": "In our tests on over 100 crystals, our DFT code's and VASP's mean charges of an element differed by 0.01 e in the median, and by about 0.3 e at most, in perchlorates, where our DFT code's match a calculation with all the electrons."}, "notes": ["A Bader charge is not an oxidation state: in a salt it's usually smaller, and in an alloy it also counts how the atoms share the space.", "Our own script averages the atoms' charges, and gives any maximum of the density on a bond between two like atoms of a non-metal or metalloid to those atoms.", "Electrons between the atoms, as in an electride, count as an atom's unless the density has a maximum there.", "The values leave out spin–orbit coupling."], "caution": "The crystal's structure or ground state is in some doubt; see the notes after the results.", "structure": {"cell": {"a": 4.858, "b": 4.688, "c": 7.427, "beta": 108.9}, "sites": [["Pd", "2e", 0.066, 0.25, 0.2987], ["Pd", "2e", 0.2676, 0.25, 0.7011], ["Pd", "2e", 0.8719, 0.25, 0.9024], ["Au", "2e", 0.4663, 0.25, 0.1013], ["Au", "2e", 0.6738, 0.25, 0.5047]], "relaxed_in": "r²SCAN", "starting_structure": "a calculated one from the Alexandria database"}, "values": {"mean_charges_e": {"Pd": 0.07, "Au": -0.1}, "mean_basin_volumes_Å3": {"Pd": 15.2, "Au": 17.3}}, "ground_state": {"method": "r²SCAN", "program": "our DFT code", "energy_above_hull_meV_per_atom": 34, "magnetic_order": "ferromagnetic", "kind_of_order_is_decided_in_this_method": false}, "notes_on_the_results": {"notes": ["The remaining notes are on the crystal's structure and ground state.", "The magnetic order is undecided, since the lowest states are too close to rank with confidence. DFT often gives a metal weak moments that the real one lacks, so this one's may not be real.", "The moments vanish in a run with spin–orbit coupling, so the magnetic order that is given may exist only without it."]}, "run_times": {"this_property": ["Our DFT code, r²SCAN single point with Bader charges (10 atoms, 560 k-points, spin-polarised): 61 s on 16 vCPUs (AMD EPYC)."]}}